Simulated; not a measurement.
{"film": "amorphous In–Ga–Zn oxide (In:Ga:Zn = 1:1:4)", "defect": "one N in place of an O", "series": "N atoms in place of O in amorphous In–Ga–Zn oxide (In:Ga:Zn = 1:1:4), from site to site", "method": "Plane-wave PAW DFT in our DFT code, at the one k-point (¼, ¼, ¼) and at the film's own fixed lattice. r²SCAN found the structures, with the middle of a smooth cutoff at 330 eV in the searches and then at 540 eV. HSE06, DD-PBE0 and HISS are single points at those structures, at 510 eV. DD-PBE0 has 1/ε∞ = 0.272 of exact exchange, by the film's calculated ε∞, and HISS is a double range-separated hybrid. An even number of electrons was relaxed without spin, and then tested for a lower magnetic state in r²SCAN, but not in the hybrids. \"HSE06, relaxed\" is no single point, but has each structure converged again in HSE06. At each charge DFT relaxed starting structures about the site. Where a first round of those gave a form of the wanted sort, with an even number of electrons, a learned potential proposed more. The lowest form of that sort was taken, which needn't be the lowest in the cell. Where hops were searched, it then settled, step by step, into any lower minimum that it reaches with its charge kept, either over less than 0.2 eV or, if that minimum is no hop away, by a way no higher than its lowest hop. The film wasn't annealed about it. At −1 it's the ion N³⁻ at the chosen O's site, or within 2.5 Å of it. At 0 that N has one hole, and at +1 it's bonded to a neighbouring O, wherever the two then lie. A lone N with two holes, or one that is bonded to several O, wasn't searched. A single hole counts as trapped if two atoms have at least 0.45 of its spin in r²SCAN, by Hirshfeld's moments. r²SCAN tends to spread a hole, and to distort the film too little about it. It may find none where a hybrid would, and the hybrids' single points may bind one too weakly. That, or a missed form, would make the correlation energy U too low. A formation energy has the Fermi level at the same method's conduction edge, counts N from ½N₂ and O from ½O₂ at rest, and has Kumagai and Oba's correction for a charge's images. A level (q/q′) is the Fermi level at which those charges' lowest forms tie. Unless they say otherwise, levels are counted from the same method's conduction edge in the perfect cell, with its atoms at rest, so a positive one is in the band. The valence edge is that cell's highest filled level, and a level under it means that the holes would rather be in the band. Two charges' forms may lie at different places, and what is calculated from both then includes the energy of that move. The edges are from a 2×2×2 mesh through Γ. Electrons that spread over more than a quarter of the atoms are the band's, and give no value. Atoms' charges and spins, lengths and harmonic wavenumbers are r²SCAN's, the last with all but the defect's own atoms held. A free energy adds the ideal gases, those atoms' modes and an O₂'s spin states, less the chosen O's three modes for each O of the film that those atoms include or replace, and no other change in the film's vibrations or edges. To see whether the glass itself had relaxed, each of r²SCAN's forms was undone and relaxed, which can miss a gain. A form one hop away wasn't, and may include one. It's the end of a hop that was recorded, and others may end lower. In, Ga and Zn count as bonded to O, F or N within 2.65, 2.35 and 2.5 Å, and to Cl within 0.35 more. Two anions are bonded within 2.1 Å, or 2.3 with Cl. A metal's count of O leaves out an added O₂. Its bond to O is broken or made if it passes that length by 0.15 Å on both sides. Coordinates are in Å from the middle of the defect's anions, or from the O that has most of a lone hole, as are a form's distances to the chosen site and to other forms. The film's change leaves out any atom that is added or taken out, with its bonds.", "film's_making": "The film is modelled by 6 cubic, periodic and stoichiometric cells of 156 atoms, with no surface and no hydrogen of their own. A learned potential cooled each from a melt, at 10 K/ps from 1,900 to 700 K, at no pressure. 2 more of this film's cells were dropped for beginning to crystallise. r²SCAN relaxed the cells to zero pressure, though a cube keeps a shear stress of about 1 GPa, and aged them: it put a vacancy (neutral, and +2) or a proton at each O, or a hydride beside each metal atom, relaxed, undid that and relaxed again, and kept any form that was over 0.04 eV lower with no O–O or metal–metal bond. A wider search can still find lower ones. A sputtered or ALD film isn't made so, and its structure may differ.", "known_errors": "At 30 sites of ten such defects in three compositions, r²SCAN's search was repeated with up to twice the starts and other random shakes. Of their 55 forms, 51 kept their energy within 0.05 eV. The other four differed by 0.3 to 0.5 eV (20 to 35% of r²SCAN's mean gap), two each way, so a search can miss a lower form. In cells four times as large, relaxed again in r²SCAN at the lower cutoff and with no new search, 55 formation energies moved by 0.13 eV, and 39 levels by 0.12 (root mean squares; both about 9% of that gap). Those of charged added O, of two holes and of two trapped electrons moved by up to 0.5. At the same structures, 16 r²SCAN levels differed in VASP by 0.04 eV, and 47 formation energies by 0.08 (root mean squares; 3 and 6% of that gap). From each method's conduction edge, 27 two-electron levels of added O, and of N, F or Cl in an O's place, lay on average 0.60 eV higher in r²SCAN than in the RPA with G₀W₀'s edge, and 0.42 higher in HSE06 (20 and 14% of G₀W₀'s gap). DD-PBE0's and HISS's differed from the RPA's by 2 and 4% of it (root mean squares).", "lab_check": "No energy or level of this defect in an amorphous film was compared with a measurement, so those and their trends with composition are unchecked. In crystals, the enthalpies of making Zn₃N₂, GaN and InN from their metals' oxides and N₂, with O₂ given off, were compared with measured ones, at 298 K and with r²SCAN's harmonic modes. HSE06's were 8% too low (0.39 eV for each N; a root mean square), which misses our bar of 0.2 eV, DD-PBE0's 8%, r²SCAN's 6% and HISS's 3%. HSE06's changes between metals were off by 22% of the measured changes, within our bar of 50%. In crystalline ZnO, the (0/−1) level's depth under the conduction edge was compared with a measured optical threshold. HSE06's was 45% too shallow (0.95 eV), which misses our bar of 0.3 eV, r²SCAN's 72%, DD-PBE0's 30% and HISS's 27%, though a threshold can overstate a level's depth. There HSE06 puts most of the neutral form's hole on N, as is observed. The level's change between oxides is unchecked. HSE06's gap of amorphous InGaZnO₄ is 21% under measured ones, and DD-PBE0's and HISS's are 8 to 9% over.", "cell": {"atoms": "In12 Ga12 Zn48 O84", "side_Å": 12.51, "film's_density_g/cm³": 5.7}, "site": "cell 6, site 118 (In2Zn2), an O that was chosen at random, apart from its cell's others", "that_O_in_the_perfect_film": {"its_metals_(and_how_many_O_each_has)": "Zn at 1.97 Å (4 O), Zn at 1.97 Å (5 O), In at 2.08 Å (5 O), In at 2.48 Å (6 O)", "Bader_charge_e": -1.29, "electron's_potential_energy_over_the_mean_at_O_eV": 0.34, "atoms_within_3.5_Å_of_it_xyz": "O 0.00 0.00 0.00; Zn -0.39 0.31 1.91; Zn -1.90 -0.05 -0.54; In 1.05 1.37 -1.16; In 1.56 -1.89 -0.36; O -1.62 -1.34 1.56; O 2.04 -0.54 -1.90; O 2.72 1.45 0.17; O -1.52 1.93 1.88; O -0.24 -2.99 -0.85; Ga -0.80 -2.87 0.94; O -1.91 -1.09 -2.22; Zn 2.73 0.23 1.77; O 0.92 -2.70 1.58; O -0.23 3.14 -1.00; O 1.20 0.81 3.01; O -2.49 1.48 -1.79"}, "cell's_gap_eV": {"r²SCAN": 1.17, "HSE06": 2.35, "DD-PBE0": 3.26, "HISS": 3.24, "HSE06, relaxed": 2.42}, "calculated_static_permittivity_in_the_correction": 12.2, "charges": [{"charge": "+1", "starting_structures": "33", "it_is": "N bonded to an O", "bonds": ["O–N at 1.508 Å"], "its_anions": [{"atom": "O", "its_metals_(and_how_many_O_each_has)": "Ga at 1.91 Å (4 O), In at 2.22 Å (5 O)", "Bader_charge_e": -0.9}, {"atom": "N", "its_metals_(and_how_many_O_each_has)": "Zn at 1.92 Å (3 O), Zn at 1.99 Å (3 O), In at 2.17 Å (4 O)", "Bader_charge_e": -0.84}], "from_the_chosen_site_Å": 0.91, "film's_change": {"furthest_move": "O by 1.57 Å", "move_over_0.5_Å": "4 O and 1 Zn", "bonds_broken": "1 Zn–O", "bonds_made": "2 In–O and 1 Zn–O"}, "atoms_within_3.5_Å_xyz": "O 0.13 -0.72 -0.17; N -0.13 0.72 0.17; Zn -1.81 1.05 -0.70; Ga -0.30 -2.00 1.20; Zn -0.06 1.13 2.11; In 1.18 1.98 -1.04; In 2.26 -1.30 -0.34; O -0.48 -0.86 2.59; O -1.67 -0.07 -2.35; O 2.35 0.21 -1.77; O 1.29 -2.86 0.78", "its_own_atoms'_wavenumbers_cm⁻¹": [802, 613, 578, 480, 396, 269], "highest_filled_Kohn–Sham_level,_where_it's_over_the_valence_edge_and_lies_at_the_defect,_from_the_conduction_edge_eV": {"HSE06, relaxed": -2.17}, "formation_energy_eV": {"r²SCAN": 5.09, "HSE06": 5.28, "DD-PBE0": 5.7, "HISS": 5.84, "HSE06, relaxed": 5.3}, "of_which_the_images'_correction_in_r²SCAN_eV": 0.11, "to_add_for_a_free_energy_eV": {"against": "1 bar of N₂ and 0.2 bar of O₂", "100 °C": -0.04}}, {"charge": "0", "starting_structures": "7, of which 1 shared their charge with a band, or had no bond to hold it", "its_anions": [{"atom": "N", "its_metals_(and_how_many_O_each_has)": "Zn at 1.89 Å (3 O), Zn at 1.93 Å (3 O), In at 2.09 Å (4 O)", "Bader_charge_e": -1.12, "spin": 0.77}], "atoms_with_at_least_0.1_of_the_hole's_spin": [{"atom": "N", "its_metals_(and_how_many_O_each_has)": "Zn at 1.89 Å (3 O), Zn at 1.93 Å (3 O), In at 2.09 Å (4 O)", "Bader_charge_e": -1.12, "spin": 0.77, "is_the_defect's_own_atom": true}], "from_the_chosen_site_Å": 0.43, "film's_change": {"furthest_move": "O by 0.32 Å"}, "atoms_within_3.5_Å_xyz": "N 0.00 0.00 0.00; Zn -1.74 -0.20 -0.73; Zn -0.14 -0.04 1.93; In 1.34 1.05 -1.21; O -1.16 -1.79 1.75; O -1.24 1.63 1.89; O -0.01 2.84 -1.09; O 2.27 -0.94 -1.84; O -1.67 -1.37 -2.31; Zn -1.10 2.94 0.48; O 3.02 1.10 0.13; In 2.06 -2.45 -0.40; O -2.37 1.21 -2.00; Ga -0.44 -3.22 0.91; O 1.49 0.47 3.01; O 0.10 -3.28 -0.90; Zn 3.01 -0.10 1.73; O 0.79 1.04 -3.23", "formation_energy_eV": {"r²SCAN": 4.68, "HSE06": 4.76, "DD-PBE0": 4.75, "HISS": 4.73, "HSE06, relaxed": 4.75}}, {"charge": "−1", "starting_structures": "25", "it_is": "a nitride ion", "its_anions": [{"atom": "N", "its_metals_(and_how_many_O_each_has)": "Zn at 1.88 Å (2 O), Zn at 1.97 Å (3 O), In at 2.15 Å (4 O), In at 2.21 Å (4 O)", "Bader_charge_e": -1.52}], "from_the_chosen_site_Å": 0.43, "film's_change": {"furthest_move": "Zn by 0.82 Å", "move_over_0.5_Å": "3 Zn and 1 O", "bonds_broken": "1 In–O and 2 Zn–O", "bonds_made": "1 In–O and 2 Zn–O"}, "atoms_within_3.5_Å_xyz": "N 0.00 0.00 0.00; Zn -1.64 0.06 -0.92; Zn -0.73 0.19 1.82; In 0.92 1.66 -1.01; In 1.12 -1.89 -0.24; Zn 2.32 0.17 1.80; O 2.62 1.34 0.25; O -1.91 -1.51 1.68; O 2.03 -1.32 -2.07; O 0.25 1.20 -2.98; O -1.90 1.78 1.97; O -0.62 -3.12 -0.78; O 0.83 0.68 3.10; O -0.72 3.11 -0.96; O 3.00 -1.32 0.62; O 0.58 -2.91 1.66; Ga -1.15 -3.04 1.03; O -2.30 -1.22 -2.20", "its_own_atoms'_wavenumbers_cm⁻¹": [588, 572, 491], "highest_filled_Kohn–Sham_level,_where_it's_over_the_valence_edge_and_lies_at_the_defect,_from_the_conduction_edge_eV": {"r²SCAN": -0.82, "HSE06": -1.8, "DD-PBE0": -2.68, "HISS": -2.57, "HSE06, relaxed": -1.87}, "formation_energy_eV": {"r²SCAN": 4.13, "HSE06": 3.91, "DD-PBE0": 3.55, "HISS": 3.76, "HSE06, relaxed": 3.87}, "of_which_the_images'_correction_in_r²SCAN_eV": 0.12, "to_add_for_a_free_energy_eV": {"against": "1 bar of N₂ and 0.2 bar of O₂"}}], "between_the_charges'_forms_in_r²SCAN_Å": {"+1 and 0": 1.2, "+1 and −1": 1.2, "0 and −1": 0.7}, "levels_from_the_conduction_edge_eV": {"(+1/−1)": {"r²SCAN": -0.48, "HSE06": -0.68, "DD-PBE0": -1.07, "HISS": -1.04, "HSE06, relaxed": -0.71}, "(+1/0)": {"r²SCAN": -0.41, "HSE06": -0.52, "DD-PBE0": -0.95, "HISS": -1.11, "HSE06, relaxed": -0.55}, "(0/−1)": {"r²SCAN": -0.55, "HSE06": -0.85, "DD-PBE0": -1.2, "HISS": -0.97, "HSE06, relaxed": -0.88}}, "those_levels_over_the_valence_edge_eV": {"(+1/−1)": {"r²SCAN": 0.68, "HSE06": 1.67, "DD-PBE0": 2.19, "HISS": 2.2, "HSE06, relaxed": 1.71}, "(+1/0)": {"r²SCAN": 0.75, "HSE06": 1.83, "DD-PBE0": 2.31, "HISS": 2.13, "HSE06, relaxed": 1.88}, "(0/−1)": {"r²SCAN": 0.62, "HSE06": 1.51, "DD-PBE0": 2.07, "HISS": 2.28, "HSE06, relaxed": 1.54}}, "correlation_energy_U,_the_second_electron's_level_less_the_first's_eV": {"r²SCAN": -0.14, "HSE06": -0.32, "DD-PBE0": -0.25, "HISS": 0.15, "HSE06, relaxed": -0.33}, "stablest_of_these_charges_at_the_conduction_edge,_before_any_hop": {"r²SCAN": "−1", "HSE06": "−1", "DD-PBE0": "−1", "HISS": "−1", "HSE06, relaxed": "−1"}, "those_methods_agree_on_it": true, "formation_energy_of_this_site's_bare_vacancy,_before_any_settling_elsewhere,_by_charge_eV": {"+2": {"r²SCAN": 2.92, "HSE06": 3.19, "DD-PBE0": 3.99, "HISS": 4.12, "HSE06, relaxed": 3.23}, "0": {"r²SCAN": 3.16, "HSE06": 2.86, "DD-PBE0": 2.89, "HISS": 3.13, "HSE06, relaxed": 2.86}}, "energy_of_filling_it_from_½N₂,_with_electrons_at_the_conduction_edge_eV": {"from charge 0 to −1": {"r²SCAN": 0.97, "HSE06": 1.05, "DD-PBE0": 0.66, "HISS": 0.63, "HSE06, relaxed": 1.01}, "from charge +2 to −1": {"r²SCAN": 1.21, "HSE06": 0.72, "DD-PBE0": -0.43, "HISS": -0.36, "HSE06, relaxed": 0.64}}, "repeats": [{"method": "Exact exchange with RPA correlation in our DFT code, on r²SCAN's orbitals, with a screening cutoff of 200 eV and at the same k-point and structures. The program warns of so coarse a mesh, but in one InGaZnO₄ cell a 2×2×2 one moved a level and two barriers of vacancies or H by under 0.01 eV (about 1% of a barrier). The gap and the edge are G₀W₀'s, on r²SCAN, with a 2×2×2 mesh and a screening cutoff of 100 eV, and the images' correction is r²SCAN's.", "cell's_gap_eV": 2.81, "level_(+1/−1)_from_the_conduction_edge_eV": -1.13}], "note_on_the_runs": "A run of rough relaxations has up to four, with the time of all and the steps of the longest.", "run_times": ["rough r²SCAN relaxations of a search, in our DFT code, 39 runs (156 atoms): 60 to 1,528 s each on 4 vCPUs (AMD EPYC, Intel Xeon).", "relaxations with a learned potential, and not DFT, 2 runs (156 atoms): 4 to 7 s each on one shared H100.", "r²SCAN relaxation and single point, in our DFT code, 3 runs (156 atoms): 285 to 416 s each on 8 vCPUs (Intel Xeon).", "single points in HSE06, DD-PBE0, HISS, with the search for lower states, in our DFT code, 3 runs (156 atoms): 40 to 103 s each on one H100.", "HSE06 relaxation and single point, in our DFT code, 3 runs (156 atoms): 25 to 47 s each on one H100.", "r²SCAN force constants by finite differences, in our DFT code, 3 runs (156 atoms): 232 to 542 s each on 8 vCPUs (AMD EPYC, Intel Xeon).", "the molecule N₂ in each method, with its modes, in our DFT code (2 atoms): 216 s on 8 vCPUs (Intel Xeon).", "the molecule O₂ in each method, in our DFT code (2 atoms): 50 s on one H200.", "single point with r²SCAN, then GW, in our DFT code (156 atoms): 40 s on one H200.", "single point with r²SCAN, then the RPA, in our DFT code, 2 runs (156 atoms): 80 to 81 s each on one H100.", "r²SCAN relaxation and single point, in our DFT code (156 atoms): 14 s on one H200.", "single points in HSE06, DD-PBE0, HISS, with the search for lower states, in our DFT code (156 atoms): 43 s on one H200.", "HSE06 relaxation and single point, in our DFT code (156 atoms): 23 s on one H200.", "single points in r²SCAN, HSE06, DD-PBE0, HISS, with the search for lower states, in our DFT code (156 atoms): 92 s on one H200.", "single points in HSE06, with the search for lower states, in our DFT code (156 atoms): 33 s on one H200."]}